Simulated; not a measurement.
{"formula": "ZnTiN2", "space_group": "I-42d", "property": "phonon spectrum", "method": {"name": "harmonic phonons by finite displacements in r²SCAN", "program": "The DFT code for the forces and phonopy 4.13 for the interpolation, with our own scripts for the force constants and sums", "known_error": "In our tests of r²SCAN on insulators without moments, the highest optical frequency at Γ, without any longitudinal shift, was typically 1.3% from the measured one (91 crystals) and the entropy at 298 K 1.2% (62), with nine in ten within about 6 and 4%, but one soft polar mode was 30% too low."}, "notes": ["The force constants are from frozen waves at 10 distinct wavevectors, on a superlattice that is at least 12 Å across.", "The LO–TO splitting is from Born charges and ε∞ found by perturbation theory with r²SCAN.", "The optical frequencies at Γ are without the shift of the longitudinal modes.", "The sums over the modes are given whether or not the crystal survives to each temperature, and leave out anharmonicity and thermal expansion.", "An instability between the calculated wavevectors could be missed, as could a weak one to a uniform strain.", "The Debye temperature is that of a Debye spectrum with the same mean frequency, and can lie far from the usual one, which rests on the sound waves.", "The dispersion's lines are in the reciprocal axes of the conventional cell, and run from Γ up to the wave that doubles the primitive cell. A point with * is interpolated, which is least sure for the lowest branches, and can make a real mode imaginary. At ζ = 0 the longitudinal modes have their shift for that direction.", "Wavevectors q are in the reciprocal axes of the conventional cell.", "The remaining notes are on the crystal's structure and ground state.", "The gap in r²SCAN is typically 20 to 30% too narrow, by our tests."], "values": {"has_imaginary_modes": false, "highest_frequency_cm-1": 818, "optical_frequencies_at_gamma_cm-1": [158, 158, 175, 191, 224, 224, 309, 309, 382, 438, 438, 462, 527, 562, 562, 598, 598, 608, 614, 623, 771], "highest_longitudinal_frequency_at_gamma_cm-1": 818, "frequencies_at_zone_boundary_cm-1": {"q = (1/2, 0, 1/2)": [114, 122, 141, 149, 155, 177, 208, 212, 237, 284, 303, 341, 427, 450, 469, 494, 554, 583, 585, 613, 619, 677, 746, 775], "q = (1/2, 1/2, 0)": [119, 119, 128, 128, 139, 139, 200, 200, 273, 273, 333, 333, 441, 441, 477, 477, 564, 564, 604, 604, 636, 636, 752, 752], "q = (0, 0, 1)": [120, 120, 137, 137, 157, 157, 195, 195, 271, 271, 309, 309, 433, 433, 467, 467, 581, 581, 586, 586, 638, 638, 798, 798]}, "dispersion_cm-1": {"(ζ, 0, 0)": {"ζ = 0": [0, 0, 0, 158, 158, 175, 191, 224, 233, 309, 312, 382, 438, 444, 462, 527, 562, 562, 598, 608, 614, 623, 771, 775], "ζ = 1/4*": [59, 72, 119, 152, 155, 172, 188, 220, 229, 307, 308, 365, 429, 449, 468, 518, 558, 564, 590, 608, 627, 641, 767, 769], "ζ = 1/2": [115, 126, 129, 140, 172, 192, 192, 205, 231, 300, 304, 339, 425, 455, 464, 492, 556, 581, 596, 597, 626, 672, 757, 769], "ζ = 3/4*": [113, 126, 136, 153, 157, 173, 194, 198, 264, 281, 307, 317, 432, 451, 463, 464, 566, 587, 588, 591, 630, 666, 776, 785], "ζ = 1": [120, 120, 137, 137, 157, 157, 195, 195, 271, 271, 309, 309, 433, 433, 467, 467, 581, 581, 586, 586, 638, 638, 798, 798]}, "(ζ, ζ, 0)": {"ζ = 0": [0, 0, 0, 158, 158, 175, 191, 224, 233, 309, 312, 382, 438, 444, 462, 527, 562, 562, 598, 608, 614, 623, 771, 775], "ζ = 1/8*": [38, 54, 92, 154, 159, 172, 189, 225, 228, 305, 314, 371, 433, 444, 473, 523, 555, 569, 598, 608, 611, 630, 770, 773], "ζ = 1/4": [73, 102, 141, 145, 165, 168, 183, 209, 231, 296, 319, 351, 423, 454, 481, 509, 549, 584, 599, 603, 607, 642, 764, 765], "ζ = 3/8*": [105, 123, 131, 139, 146, 157, 179, 223, 243, 286, 327, 338, 425, 456, 478, 488, 552, 582, 602, 606, 612, 648, 753, 758], "ζ = 1/2": [119, 119, 128, 128, 139, 139, 200, 200, 273, 273, 333, 333, 441, 441, 477, 477, 564, 564, 604, 604, 636, 636, 752, 752]}, "(0, 0, ζ)": {"ζ = 0": [0, 0, 0, 158, 158, 175, 194, 224, 224, 309, 309, 382, 438, 438, 482, 527, 562, 562, 598, 598, 614, 623, 771, 818], "ζ = 1/4*": [38, 38, 62, 156, 156, 173, 195, 221, 221, 309, 309, 374, 437, 437, 477, 519, 564, 564, 597, 597, 618, 626, 774, 817], "ζ = 1/2": [74, 74, 116, 151, 151, 169, 202, 213, 213, 308, 308, 350, 436, 436, 468, 500, 569, 569, 594, 594, 627, 632, 780, 813], "ζ = 3/4*": [104, 104, 144, 144, 147, 164, 201, 201, 228, 309, 309, 314, 434, 434, 463, 480, 576, 576, 590, 590, 635, 637, 789, 806], "ζ = 1": [120, 120, 137, 137, 157, 157, 195, 195, 271, 271, 309, 309, 433, 433, 467, 467, 581, 581, 586, 586, 638, 638, 798, 798]}}, "density_of_states": {"bin_width_cm-1": 50, "percent_of_modes": [0, 2, 14, 12, 7, 5, 8, 1, 7, 9, 1, 13, 9, 3, 1, 8, 0]}, "mean_frequency_cm-1": 391, "mean_frequency_by_element_cm-1": {"Zn": 171, "Ti": 338, "N": 528}, "debye_temperature_of_the_mean_frequency_K": 750, "widest_gap_cm-1": 69, "branch_groups": [{"branches": 12, "range_cm-1": [0, 382], "kinetic_energy_percent": {"Zn": 48, "Ti": 37, "N": 15}}, {"branches": 4, "range_cm-1": [422, 527], "kinetic_energy_percent": {"N": 92}}, {"branches": 6, "range_cm-1": [549, 677], "kinetic_energy_percent": {"N": 79, "Ti": 21}}, {"branches": 2, "range_cm-1": [746, 818], "kinetic_energy_percent": {"N": 90}}], "zero_point_energy_meV_per_atom": 72.7, "vibrational_free_energy_meV_per_atom": {"50 K": 73, "100 K": 71, "200 K": 63, "298 K": 49, "600 K": -32, "1000 K": -192}, "vibrational_entropy_J_per_K_mol_atoms": {"50 K": 0.9, "100 K": 4.1, "200 K": 11.3, "298 K": 17.8, "600 K": 32.3, "1000 K": 44.4}, "isochoric_heat_capacity_J_per_K_mol_atoms": {"50 K": 2.4, "100 K": 7.1, "200 K": 14.0, "298 K": 18.2, "600 K": 22.8, "1000 K": 24.1}, "isochoric_specific_heat_at_298_K_J_per_g_K": 0.516, "mean_on_site_force_constant_N_per_m": {"Zn": 136, "Ti": 413, "N": 252}, "rms_displacement_along_one_axis_at_298_K_Å": {"Zn": 0.079, "Ti": 0.064, "N": 0.075}, "rms_displacement_along_one_axis_at_0_K_Å": {"Zn": 0.042, "Ti": 0.038, "N": 0.053}, "rms_displacement_by_axis_at_298_K_Å": {"Zn": {"c": 0.083, "perpendicular to c": 0.078}, "Ti": {"c": 0.065, "perpendicular to c": 0.064}, "N": {"c": 0.078, "perpendicular to c": 0.073}}}, "structure": {"cell": {"a": 4.576, "c": 9.133}, "sites": [["Zn", "4a", 0, 0, 0], ["Ti", "4b", 0, 0, 0.5], ["N", "8d", 0.2726, 0.25, 0.125]], "relaxed_in": "r²SCAN", "starting_structure": "a calculated one from the Alexandria database"}, "ground_state": {"method": "r²SCAN", "program": "dft", "energy_above_hull_meV_per_atom": 11, "magnetic_order": "none"}, "notes_on_the_results": {"notes": ["The zone's boundary is listed only where a wave doubles the cell. The softest mode there has 89% of its kinetic energy on Zn, and moves the atoms mostly along c. Zn moves furthest.", "The remaining notes are on the crystal's structure and ground state.", "The crystal lies 11 meV per atom above another structure of this formula, one from the Materials Project in space group Pna2_1."]}, "run_times": {"this_property": ["r²SCAN single point, 9 runs (8 atoms, 256 k-points): 10 to 21 s each on 4 vCPUs (AMD EPYC), summing to 2.6 min.", "r²SCAN single point, 60 runs: from 10 s (16 atoms, 128 k-points) to 30 s (32 atoms, 64 k-points) on 16 vCPUs (AMD EPYC), summing to 20 min.", "r²SCAN DFPT permittivity and Born charges with their ground state (8 atoms, 147 k-points, further k-points of its own for the field's response): 18 s on 4 vCPUs (AMD EPYC).", "phonopy, phonon spectrum and thermal properties from given force constants (8 atoms): 2 s on 4 vCPUs (AMD EPYC).", "phonopy, phonon density of states from given force constants (8 atoms): 2 s on 4 vCPUs (AMD EPYC).", "phonopy, phonon dispersion from given force constants (8 atoms): 2 s on 4 vCPUs (AMD EPYC).", "Together these used 5.6 vCPU-hours."]}}